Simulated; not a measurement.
{"formula": "Ba3CaBi6Se13", "space_group": "P2_1/m", "property": "relaxed structure and formation energy", "method": {"name": "r²SCAN+rVV10", "program": "dft"}, "notes": ["A learned potential took the relaxation's first steps, and DFT finished it. No distortion of lower symmetry was looked for, except any that an order of spins or orbitals brings, so the crystal may be unstable against one.", "The values with spin–orbit coupling rest on a further run, with no atom moved. All the others leave it out. In our tests on four compounds of Pb, formation energies lay 0.12 eV per atom below measured enthalpies on average without the coupling, and 0.03 below with it.", "The hull is built from a list of measured and predicted phases of these elements, in the same method. Most of those were relaxed by a learned potential and then loosely by DFT, which in a few left the potential's cell as it was.", "Without spin–orbit coupling, which lowers free atoms of Tl, Pb, Bi and Po, the cohesive energy is too high.", "A label such as Ba1 counts that element's sites, in the structure's order.", "The formation energy is relative to bcc Ba, fcc Ca, rhombohedral Bi and trigonal Se.", "Our list of phases has no other structure of this formula, so none was compared.", "Its band edges weren't searched for again with spin–orbit coupling, so its gap with that may be too wide. Its two gaps alone don't show whether spin–orbit coupling has inverted the bands.", "Without spin–orbit coupling, the gap in r²SCAN+rVV10 of a compound of Pb, Bi or Po can be far wider than the real one, as it is in PbTe and Bi₂Te₃.", "With spin–orbit coupling a gap in r²SCAN+rVV10 is usually too narrow, unless the bands are inverted, so it needn't be nearer the real one than the gap without."], "structure": {"cell": {"a": 17.291, "b": 4.262, "c": 18.565, "beta": 90.62}, "sites": [["Ba", "2e", 0.0179, 0.25, 0.3436], ["Ba", "2e", 0.2368, 0.25, 0.1769], ["Ba", "2e", 0.7499, 0.25, 0.2663], ["Ca", "2e", 0.4873, 0.25, 0.2493], ["Bi", "2e", 0.1738, 0.25, 0.5243], ["Bi", "2e", 0.3988, 0.25, 0.9767], ["Bi", "2e", 0.4196, 0.25, 0.5784], ["Bi", "2e", 0.6697, 0.25, 0.6198], ["Bi", "2e", 0.8106, 0.25, 0.0442], ["Bi", "2e", 0.99, 0.25, 0.8831], ["Se", "2e", 0.1059, 0.25, 0.0348], ["Se", "2e", 0.1265, 0.25, 0.6645], ["Se", "2e", 0.225, 0.25, 0.3613], ["Se", "2e", 0.267, 0.25, 0.8752], ["Se", "2e", 0.3974, 0.25, 0.7237], ["Se", "2e", 0.4609, 0.25, 0.4085], ["Se", "2e", 0.517, 0.25, 0.0932], ["Se", "2e", 0.6301, 0.25, 0.7617], ["Se", "2e", 0.6879, 0.25, 0.944], ["Se", "2e", 0.6953, 0.25, 0.4444], ["Se", "2e", 0.8939, 0.25, 0.7671], ["Se", "2e", 0.9213, 0.25, 0.1739], ["Se", "2e", 0.9258, 0.25, 0.5142]], "relaxed_in": "r²SCAN+rVV10", "before_relaxation": {"source": "a guess, made by putting other elements into another crystal's structure, and relaxing or resizing it with learned potentials", "space_group": "P2_1/m", "cell": {"a": 17.391, "b": 4.3, "c": 18.678, "beta": 90.58}, "sites": [["Ba", "2e", 0.0171, 0.25, 0.3442], ["Ba", "2e", 0.2362, 0.25, 0.1791], ["Ba", "2e", 0.7502, 0.25, 0.2651], ["Ca", "2e", 0.4882, 0.25, 0.249], ["Bi", "2e", 0.1745, 0.25, 0.525], ["Bi", "2e", 0.3983, 0.25, 0.9784], ["Bi", "2e", 0.4195, 0.25, 0.5776], ["Bi", "2e", 0.6684, 0.25, 0.6191], ["Bi", "2e", 0.8099, 0.25, 0.0425], ["Bi", "2e", 0.9899, 0.25, 0.8835], ["Se", "2e", 0.1066, 0.25, 0.0345], ["Se", "2e", 0.1276, 0.25, 0.6646], ["Se", "2e", 0.2266, 0.25, 0.3615], ["Se", "2e", 0.2686, 0.25, 0.8767], ["Se", "2e", 0.397, 0.25, 0.7227], ["Se", "2e", 0.461, 0.25, 0.4088], ["Se", "2e", 0.5199, 0.25, 0.0925], ["Se", "2e", 0.6292, 0.25, 0.7606], ["Se", "2e", 0.6888, 0.25, 0.9422], ["Se", "2e", 0.6948, 0.25, 0.4437], ["Se", "2e", 0.8951, 0.25, 0.7671], ["Se", "2e", 0.9219, 0.25, 0.1728], ["Se", "2e", 0.9243, 0.25, 0.5128]]}}, "values": {"formation_energy_eV_per_atom": -1.162, "energy_above_hull_meV_per_atom": 0, "cohesive_energy_eV_per_atom": 3.74, "band_gap_eV": 0.72, "gap_is_direct": true, "least_direct_gap_eV": 0.72, "density_g_per_cm3": 6.63, "volume_Å3_per_atom": 29.74, "magnetic_order": "none", "formation_energy_with_spin_orbit_eV_per_atom": -1.093, "band_gap_with_spin_orbit_eV": 0.37, "least_direct_gap_with_spin_orbit_eV": 0.37, "dimensions_of_bonding": 3, "is_polar": false, "nearest_neighbours_Å": {"Bi–Se": 2.71, "Ca–Se": 2.95, "Ba–Se": 3.27}, "neighbours": {"Ba1": "9 Se at 3.29 to 3.59 Å", "Ba2 and Ba3": "8 Se at 3.27 to 3.46 Å", "Ca": "6 Se (3 at 2.95, 2 at 2.96 and 1 at 2.99 Å) [CaSe₆ octahedron, angles 87 to 93°]", "Bi1 and Bi3": "6 Se at 2.73 to 3.24 Å", "Bi2 and Bi5": "6 Se at 2.81 to 3.06 Å [BiSe₆ octahedron, angles 83 to 96°]", "Bi4 and Bi6": "6 Se at 2.71 to 3.44 Å", "Se1 and Se10": "5 Bi at 2.94 to 3.44 Å and 1 Ba at 3.45 to 3.46 Å", "Se2 and Se11": "1 Bi at 2.71 to 2.74 Å and 4 Ba at 3.27 to 3.34 Å", "Se3": "3 Bi (2 at 2.82 and 1 at 3.16 Å, the nearest two 98° apart) and 2 Ba at 3.43 and 3.59 Å", "Se4 and Se9": "3 Bi at 2.81 to 3.00 Å and 2 Ba at 3.37 to 3.39 Å", "Se5 and Se8": "1 Bi at 2.73 Å, 2 Ca at 2.95 to 2.96 Å and 2 Ba at 3.33 Å", "Se6": "5 Bi (2 at 2.98, 2 at 3.15 and 1 at 3.24 Å) and 1 Ca at 2.99 Å", "Se7": "3 Bi (2 at 2.90 and 1 at 2.96 Å) and 1 Ca at 2.95 Å", "Se12": "3 Bi (2 at 2.84 and 1 at 3.06 Å) and 2 Ba at 3.44 and 3.55 Å", "Se13": "2 Bi at 2.83 Å (98° apart) and 3 Ba (2 at 3.52 and 1 at 3.56 Å)"}, "lowest_mixture_of_other_formulas": [{"formula": "BaBi2Se4", "space_group": "P-6", "share_of_atoms": 0.913, "formation_energy_eV_per_atom": -1.04, "structure_is_by_analogy": true}, {"formula": "CaSe", "space_group": "Fm-3m", "share_of_atoms": 0.087, "formation_energy_eV_per_atom": -2.337, "structure_is_from": "the Materials Project"}], "energy_above_that_mixture_meV_per_atom": -9}, "notes_on_the_results": {"notes": ["Through its 9 Se, Ba1 shares faces with 4 Ba and 1 Bi, edges with 2 Ba and 4 Bi, and corners with 4 Ba and 5 Bi. Through its 8 Se, Ba2 shares faces with 3 Ba, edges with 1 Ca and 7 Bi, and corners with 2 Ba, 2 Ca and 4 Bi. Through its 8 Se, Ba3 shares faces with 3 Ba and 1 Bi, edges with 1 Ca and 4 Bi, and corners with 2 Ba, 2 Ca and 7 Bi. Through its 6 Se, Ca shares edges with 2 Ba, 2 Ca and 4 Bi, and corners with 4 Ba and 4 Bi. Through its 6 Se, each Bi shares a face with 0 to 1 Ba, edges with 1 to 4 Ba, 0 to 2 Ca and 5 to 8 Bi, and corners with 0 to 4 Ba, 0 to 3 Ca and 0 to 4 Bi (Bi–Se–Bi 174 to 177°).", "The relaxed crystal is itself among the listed phases, one built by analogy with a form of Ba₃PbBi₆Se₁₃.", "No moments survive from a start with parallel spins.", "The band gap is direct, at the zone-boundary point k = (0.5, 0, −0.5). Here k is in the reciprocal axes of the conventional cell."], "on_the_method": {"known_error": "On compounds with a large volume per atom in our tests, it missed measured formation enthalpies by 0.06 eV per atom and volumes by 1.7% on average. Its competing phases and elements may have used any of our builds. Put on one zero, their energies agreed within 0.13 meV per atom in nine of ten, but about one magnetic run in fifty ended in another state."}}, "run_times": {"relaxation_and_ground_state": ["The learned potential PET-MAD, first guess at the structure, which DFT may not use (46 atoms): 15 s on 4 vCPUs (AMD EPYC).", "r²SCAN+rVV10 single point, 3 runs (46 atoms): from 9 s (8 k-points) to 32 s (8 k-points, spin-polarised) on 16 vCPUs, summing to 59 s.", "r²SCAN+rVV10 relaxation (46 atoms, 8 k-points, 6 steps): 37 s on 16 vCPUs (Intel Xeon).", "r²SCAN+rVV10 single point with band energies, 2 runs (46 atoms, 16 k-points): 25 s (bands at 10 k-points) and 40 s (bands at 46 k-points) on 16 vCPUs.", "r²SCAN+rVV10+SOC single point with band energies (46 atoms, 8 k-points, bands at 12 k-points): 64 s on 16 vCPUs (AMD EPYC).", "Together these used 61 vCPU-minutes."]}}